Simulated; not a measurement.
{"formula": "MgAl5S8", "space_group": "F-43m", "property": "plasma frequency and Fermi velocity", "method": {"name": "r²SCAN", "program": "The DFT code and BoltzTraP2 26.3.1", "known_error": "In our tests on 28 metals, its plasma frequencies missed the measured ones by 13% in the median and were mostly too high, most of all in the magnets Fe and FeSn, at 1.7 and 2.6 times the measured."}, "notes": ["BoltzTraP2 interpolated the bands from 35 irreducible k-points. The sums over the Fermi surface are at 300 K, without spin–orbit coupling. The plasma frequency is Drude's, unscreened. All electrons are taken to have one mean free path λ, which isn't calculated. Correlations that make electrons heavier are left out."], "structure": {"cell": {"a": 10.106}, "sites": [["Mg", "4a", 0, 0, 0], ["Al", "4c", 0.25, 0.25, 0.25], ["Al", "16e", 0.6279, 0.6279, 0.6279], ["S", "16e", 0.3827, 0.3827, 0.3827], ["S", "16e", 0.8642, 0.8642, 0.8642]], "relaxed_in": "r²SCAN", "starting_structure": "a calculated one from the Alexandria database"}, "values": {"plasma_frequency_eV": 3.11, "rms_fermi_velocity_1e5_m_per_s": 6.34, "resistivity_times_mean_free_path_1e-16_ohm_m2": 32.8}, "ground_state": {"method": "r²SCAN", "program": "dft", "energy_above_hull_meV_per_atom": 76, "magnetic_order": "none"}, "notes_on_the_results": {"notes": ["On their own k-mesh, these sums have 0.17 states per eV and atom at the Fermi level.", "The remaining notes are on the crystal's structure and ground state.", "The ground state's Fermi level lies about 0.8 eV above a gap of about 2.7 eV, with 1 electron between them for every 14 atoms."]}, "run_times": {"this_property": ["r²SCAN single point with band energies, 2 runs (14 atoms, 6×6×6 k-mesh): 15 s (bands at 20 k-points) and 15 s (bands at 35 k-points) on 4 vCPUs (AMD EPYC).", "r²SCAN single point with band energies (14 atoms, 6×6×6 k-mesh, bands at 320 k-points): 23 s on 16 vCPUs (AMD EPYC).", "BoltzTraP2, band interpolation and Boltzmann transport, 2 runs (14 atoms, 4 bands): 5 s (35 irreducible k-points) and 6 s (20 irreducible k-points) on 4 vCPUs (Intel Xeon).", "Together these used 8.9 vCPU-minutes."]}}